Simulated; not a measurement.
{"formula": "La3Rh2In3Ge", "space_group": "P-62m", "property": "optical response and colour of a metal", "method": {"name": "r²SCAN", "program": "dft", "known_error": "In our tests on 21 metals, its reflectance near 633 nm missed the measured one by 4 percentage points in the median, but by 19 to 28 in copper, TiN and AuAl₂, and in an earlier test by 38 in VN."}, "notes": ["The spectrum is that of independent particles, without local fields or spin–orbit coupling. The free electrons' damping isn't calculated, but taken as 0.1 eV. The transitions between bands are smeared by 0.1 eV, and their lifetimes, which would smooth peaks and dips, are left out.", "A reflectance is a flat surface's at normal incidence, and the colour is that of its mirror reflection in daylight. They and ε are means over polarisations. The film is free-standing and has that mean ε, and the sunlight is AM1.5G. The sphere is far smaller than the wavelength, and a value for a range is a mean over photon energy. The dip is the lowest clear local minimum from 390 to 750 nm, and its place is only rough.", "r²SCAN misplaces the f levels of La, so the transitions from or to them are unreliable.", "The lowest plasmon is taken as the first energy at which ε₁ rises through zero with an ε₂ under 2, or under 5 if that zero is sharp. The strongest peak of energy loss can lie far higher. Over 8 eV ε₁ often grazes zero, so the plasmon can be many eV wide, and another zero could have counted. Its energy hasn't been tested against measurement."], "structure": {"cell": {"a": 7.771, "c": 4.16}, "sites": [["La", "3f", 0.41, 0, 0], ["Rh", "2d", "1/3", "2/3", 0.5], ["In", "3g", 0.7381, 0, 0.5], ["Ge", "1a", 0, 0, 0]], "relaxed_in": "r²SCAN", "starting_structure": "a calculated one from the Open Quantum Materials Database"}, "values": {"unscreened_plasma_energy_of_free_electrons_eV": 2.8, "least_unscreened_plasma_energy_over_polarisations_eV": 2.63, "polarisation_of_plasmon_and_onset": "along c", "lowest_plasmon_eV": 12.15, "interband_onset_eV": null, "reflectance_percent": {"450 nm": 53, "550 nm": 54, "633 nm": 54, "650 nm": 53}, "permittivity_at_633_nm": {"ε1": 6.9, "ε2": 26}, "dip_in_reflectance": {"wavelength_nm": 690, "reflectance_percent": 52}, "interband_ε2": {"0.5 eV": 51, "0.75 eV": 37, "1 eV": 32, "1.25 eV": 29, "1.5 eV": 25, "2 eV": 27, "3 eV": 17, "5 eV": 7.5}, "colour_CIELAB": {"L*": 79, "a*": 1, "b*": 1, "C*": 2}, "sunlight_absorbed_by_an_opaque_piece_percent": 44, "daylight_through_a_10_nm_film_percent": 20, "width_of_hyperbolic_range_eV": 0.0, "absorption_of_a_small_sphere_in_water_um2_per_um3": {"400 to 700 nm": 13, "700 to 1350 nm": 4.7}, "mean_interband_ε2_from_800_to_2500_nm": 33}, "ground_state": {"method": "r²SCAN", "program": "dft", "energy_above_hull_meV_per_atom": 107, "magnetic_order": "none"}, "notes_on_the_results": {"notes": ["The free electrons' plasma energy is 2.80 eV (2.6 across c and 3.1 along c). The plasmon is given for light polarised along c, where the crystal conducts best. That polarisation's ε₁ first rises through zero at 0.48 eV, but with an ε₂ of 42 that is too damped to count as a plasmon. The lowest zero that is sharp, or has little loss, is the plasmon at 12.15 eV.", "For light polarised along c, the ε₂ of the transitions between bands is already over 1 at 0.3 eV, the lowest energy that is looked at, so no onset is given. A clear window, in which it stays under 1 just above the plasmon, is looked for only where the plasmon lies under 5 eV.", "At 633 nm, depending on the polarisation, it reflects 52% across c and 59% along c, a contrast of 6 points by the unrounded values.", "The absorption of a small sphere of it in water has no strong, clear peak between 0.5 and 5 eV, but rises to 65 μm² per μm³ by 5 eV. The sphere's plasmon needs ε₁ near −3.5 and a small ε₂.", "From 2.37 eV to 2.71 eV, ε₁ is negative for one polarisation and positive for another, and that is the widest of several such stretches. But to count as hyperbolic it has to be larger in size than ε₂ in both, and no such range is 0.05 eV wide. Within that stretch it comes nearest at 2.51 eV, where ε is 1.6 + 19i across c and −2.0 + 23i along c."]}, "run_times": {"this_property": ["r²SCAN single point with independent-particle optics (9 atoms, 396 k-points, 168 bands, k·p interpolation between the k-points): 3.5 min on 4 vCPUs (Intel Xeon)."]}}